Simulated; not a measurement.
{"formula": "RbNa3Pa4S12", "space_group": "Im-3", "property": "orbital make-up of the electronic states", "method": {"name": "r²SCAN+rVV10, with Löwdin's projections of the states", "program": "our DFT code", "known_error": "In our tests on 61 crystals, our DFT code and VASP agreed within 0.05 eV on a centre and 1 point on a share nine times in ten, but another choice of orbitals often changes a share by 10 to 60% of itself, and typically moves a centre by 0.1 eV, or by 0.3 for an early metal's d and 0.7 for a metal's p."}, "notes": ["Our DFT code projects the states on free atoms' orbitals, made orthogonal by Löwdin's method, and our own script averages over energy, so counts and shares are approximate.", "A shell's centre is the mean energy of the middle 80% of its filled states, over all its element's atoms, and its marks are the means around their 10% and 90% points. Its count includes its share of the bonds, so a formally empty shell has one too.", "Energies are from the valence-band top, and states are counted down to −12 eV, or −17 for Rb 4p, Pa 6d and S 3p. A shell may have gaps between its marks, so its centre is a mean and needn't be a level. Weight in a distant band can pull a mark far out, and the centre too.", "In reality the 5f states of Pa are much changed by spin–orbit coupling and by correlation, which are left out, so their figures are only a rough guide.", "The shares of the highest filled and the lowest empty state are means over any states that are degenerate with them. Those within 0.3 eV can differ, since a flatter band nearby can outweigh that state.", "The rest of the states lies in shells that aren't named, such as most elements' outer s, or in no orbital, as between the atoms. Most metals' empty p shells aren't projected on, so their neighbours' counts and shares take in part of that weight.", "The d shell of Pa is wide enough to take in part of the neighbours' states, so its weight in the filled states can be too high.", "These states are calculated without spin–orbit coupling, which would split Rb 4p.", "The remaining notes are on the crystal's structure and ground state.", "Few compounds of Pa have been made, so a missing competing phase is likelier than usual.", "The gap in r²SCAN+rVV10 is typically 20 to 30% too narrow, by our tests.", "With spin–orbit coupling a gap in r²SCAN+rVV10 is usually too narrow, so it needn't be nearer the real one than the gap without."], "structure": {"cell": {"a": 10.095}, "sites": [["Rb", "2a", 0, 0, 0], ["Na", "6b", 0, 0.5, 0.5], ["Pa", "8c", 0.25, 0.25, 0.25], ["S", "24g", 0, 0.1934, 0.297]], "relaxed_in": "r²SCAN+rVV10", "starting_structure": "a calculated one from the Alexandria database"}, "values": {"filled_shells": {"Rb 4p": {"electrons_per_atom": 6.0, "centre_eV": -9.35, "lower_mark_eV": -9.4, "upper_mark_eV": -9.3}, "Pa 6d": {"electrons_per_atom": 2.8, "centre_eV": null, "lower_mark_eV": null, "upper_mark_eV": -1.2}, "Pa 5f": {"electrons_per_atom": 1.7, "centre_eV": -1.08, "lower_mark_eV": -3.1, "upper_mark_eV": -0.4}, "S 3p": {"electrons_per_atom": 4.5, "centre_eV": -1.47, "lower_mark_eV": -2.9, "upper_mark_eV": -0.3}}, "shares_within_0.3_eV_of_the_valence_band_top_percent": {"S 3p": 89, "Pa 5f": 8, "Pa 6d": 1, "the rest": 2}, "shares_within_0.3_eV_of_the_conduction_band_bottom_percent": {"Pa 5f": 94, "Pa 6d": 3, "S 3p": 2, "the rest": 2}, "shares_of_the_highest_filled_state_percent": {"S 3p": 94, "Pa 5f": 3, "Pa 6d": 1, "the rest": 2}, "shares_of_the_lowest_empty_state_percent": {"Pa 5f": 97, "the rest": 3}}, "ground_state": {"method": "r²SCAN+rVV10", "program": "our DFT code", "energy_above_hull_meV_per_atom": 44, "magnetic_order": "none"}, "notes_on_the_results": {"notes": ["Part of Pa 6d lies far down, among the s bands, which pull its lower mark down to −11.4 eV, and can pull its centre too, which comes out at −3.89 eV, so neither is given as a value.", "The highest energy at which Rb 4p holds most of the states is −9.28 eV, and the next band begins 5.85 eV above that."]}, "run_times": {"this_property": ["Our DFT code, r²SCAN+rVV10 single point with density of states (20 atoms, 4×4×4 k-mesh, 8×8×8 k-mesh for the density of states): 48 s on 16 vCPUs (Intel Xeon)."]}}